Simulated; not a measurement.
{"formula": "Ti3MnFe4", "space_group": "P4/mmm", "property": "optical response and colour of a metal", "method": {"name": "r²SCAN", "program": "dft", "known_error": "In our tests on 21 metals, its reflectance near 633 nm missed the measured one by 4 percentage points in the median, but by 19 to 28 in copper, TiN and AuAl₂, and in an earlier test by 38 in VN."}, "notes": ["The spectrum is that of independent particles, without local fields or spin–orbit coupling. The free electrons' damping isn't calculated, but taken as 0.1 eV. The transitions between bands are smeared by 0.1 eV, and their lifetimes, which would smooth peaks and dips, are left out.", "A reflectance is a flat surface's at normal incidence, and the colour is that of its mirror reflection in daylight. They and ε are means over polarisations. The film is free-standing and has that mean ε, and the sunlight is AM1.5G. The sphere is far smaller than the wavelength, and a value for a range is a mean over photon energy. The dip is the lowest clear local minimum from 390 to 750 nm, and its place is only rough.", "These are the figures of the magnetic order that is given, and can change much with that order. The plasma energy and colour can be far off if the moments are false.", "The lowest plasmon is taken as the first energy at which ε₁ rises through zero with an ε₂ under 2, or under 5 if that zero is sharp. The strongest peak of energy loss can lie far higher. Over 8 eV ε₁ often grazes zero, so the plasmon can be many eV wide, and another zero could have counted. Its energy hasn't been tested against measurement.", "The remaining notes are on the crystal's structure and ground state.", "r²SCAN puts the magnetic metals Cr, Fe and Co too low in energy beside many of their compounds, so one that has been made can seem unstable, most of all where that element is among its competing phases.", "r²SCAN can give a metal moments that are too large, or that the real one lacks, and can choose the wrong order."], "caution": "The crystal's structure or ground state is in some doubt; see the notes after the results.", "values": {"unscreened_plasma_energy_of_free_electrons_eV": 3.96, "least_unscreened_plasma_energy_over_polarisations_eV": 3.31, "polarisation_of_plasmon_and_onset": "across c", "lowest_plasmon_eV": 15.04, "interband_onset_eV": null, "reflectance_percent": {"450 nm": 48, "550 nm": 48, "633 nm": 49, "650 nm": 49}, "permittivity_at_633_nm": {"ε1": 3.1, "ε2": 18}, "dip_in_reflectance": {"wavelength_nm": 520, "reflectance_percent": 47}, "interband_ε2": {"0.5 eV": 73, "0.75 eV": 49, "1 eV": 34, "1.25 eV": 28, "1.5 eV": 20, "2 eV": 18, "3 eV": 20, "5 eV": 7.7}, "colour_CIELAB": {"L*": 75, "a*": 2, "b*": 0, "C*": 2}, "sunlight_absorbed_by_an_opaque_piece_percent": 43, "daylight_through_a_10_nm_film_percent": 26, "width_of_hyperbolic_range_eV": 0.0, "absorption_of_a_small_sphere_in_water_um2_per_um3": {"400 to 700 nm": 12, "700 to 1350 nm": 5.8}, "mean_interband_ε2_from_800_to_2500_nm": 38}, "structure": {"cell": {"a": 3.083, "c": 11.391}, "sites": [["Ti", "1a", 0, 0, 0], ["Ti", "2g", 0, 0, 0.2565], ["Mn", "1b", 0, 0, 0.5], ["Fe", "2h", 0.5, 0.5, 0.1292], ["Fe", "2h", 0.5, 0.5, 0.3857]], "relaxed_in": "r²SCAN", "starting_structure": "a calculated one from the Alexandria database"}, "ground_state": {"method": "r²SCAN", "program": "dft", "energy_above_hull_meV_per_atom": 108, "magnetic_order": "ferrimagnetic", "kind_of_order_is_decided_in_this_method": false}, "notes_on_the_results": {"notes": ["The free electrons' plasma energy is 3.96 eV (4.2 across c and 3.3 along c). The plasmon is given for light polarised across c, where the crystal conducts best. That polarisation's ε₁ first rises through zero at 1.41 eV, but with an ε₂ of 23 that is too damped to count as a plasmon. The lowest zero that is sharp, or has little loss, is the plasmon at 15.04 eV.", "Up to 8 eV, the mean ε₂ of the transitions between bands has local peaks of 21 at 3.8 eV and 4.0 at 7.6 eV. For light polarised across c, the ε₂ of the transitions between bands is already over 1 at 0.3 eV, the lowest energy that is looked at, so no onset is given. A clear window, in which it stays under 1 just above the plasmon, is looked for only where the plasmon lies under 5 eV.", "At 633 nm, depending on the polarisation, it reflects 51% across c and 45% along c, a contrast of 6 points.", "The absorption of a small sphere of it in water has no strong, clear peak between 0.5 and 5 eV, but rises to 62 μm² per μm³ by 5 eV. The sphere's plasmon needs ε₁ near −3.5 and a small ε₂.", "From 1.42 eV to 1.81 eV, ε₁ is negative for one polarisation and positive for another. But to count as hyperbolic it has to be larger in size than ε₂ in both, and no such range is 0.05 eV wide. Within that stretch it comes nearest at 1.64 eV, where ε is 2.6 + 22i across c and −4.8 + 15i along c.", "The remaining notes are on the crystal's structure and ground state.", "The magnetic order is undecided, since the lowest states are too close to rank with confidence."]}, "run_times": {"this_property": ["r²SCAN single point with independent-particle optics (8 atoms, 768 k-points, 192-point k-mesh for the optics, 139 bands, k·p interpolation between the k-points, spin-polarised): 3.3 min on 4 vCPUs (Intel Xeon)."]}}